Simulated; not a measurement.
{"formula": "Lu6WO12", "space_group": "R-3", "property": "point defect", "of": {"defect": "F on O's site", "site": ["O", "18f", 0.0301, 0.2209, 0.3981]}, "method": {"name": "r²SCAN supercell at one k-point, searched from several starting structures in PBEsol, corrected for its size, and set against HSE06's band edges", "program": "VASP 6.6.1, with our DFT code for the band edges and the permittivity, and pydefect 0.10.1 for the correction"}, "notes": ["Charges from +1 to −1 were calculated, in a supercell of 76 atoms whose images lie 9.6 Å apart. There, at one mean-value k-point, away from Γ, VASP relaxed eleven defect structures with PBEsol, and then, with r²SCAN, the best at each charge that the defect held. A relaxation stops, often at its first step in the second functional, once it is predicted to gain under 4 meV more in the first or 8 meV in the second, and that gain is counted. One that runs out of steps may have up to 50 meV left. The size correction (after Kumagai and Oba) uses a static permittivity of 18 to 27 by axis. Of two sites it is on the one that is lowest at a charge of +1, by 0.20 eV in PBEsol. Its other charges were started only there, and on another site its levels may differ.", "Only the nearest neighbours are listed, so longer bonds may be left out. In such a compound of W, HSE06's gap may be too wide as well as too narrow, and the levels' depths err with it. The edges' error also passes into the formation energies of charged states, and of those with a shallow or localised carrier.", "The remaining notes are on the crystal's structure and ground state.", "In a wide-gap oxide of Ti, V, Nb, Ta, Mo or W, the gap in r²SCAN is typically 0 to 15% below the measured edge of absorption, by our tests.", "With spin–orbit coupling a gap in r²SCAN is usually too narrow, so it needn't be nearer the real one than the gap without."], "caution": "Some of these results are doubtful; see the notes after them.", "structure": {"cell": {"a": 9.601, "c": 9.118}, "sites": [["Lu", "18f", 0.0395, 0.2535, 0.6422], ["W", "3a", 0, 0, 0], ["O", "18f", 0.0301, 0.2209, 0.3981], ["O", "18f", 0.0338, 0.1836, 0.8852]], "relaxed_in": "r²SCAN", "starting_structure": "a calculated one from the Alexandria database"}, "values": {"host_band_gap_eV": 4.32, "stable_charges": [1, 0], "transition_levels": [{"charges": "+1/0", "above_valence_band_eV": 3.52, "below_conduction_band_eV": 0.8}], "formation_energy_with_fermi_level_at_valence_band_top_eV": {"+1": -2.8, "0": 0.71}, "formation_energy_with_fermi_level_in_mid_gap_eV": -0.64, "growth_for_these_energies": {"favours_the_defect": "most", "chemical_potentials_from_elements_at_0_K_eV": {"F": -4.44, "O": -3.38}, "in_equilibrium_with": ["elemental W", "solid LuOF from the Materials Project"]}, "unpaired_electrons": {"+1": 0, "0": 1}, "capture_of_a_carrier": {"charge_before": 0, "captures": "hole", "zero_phonon_line_eV": 3.51, "relaxation_energy_eV": 0.9, "mean_phonon_energy_meV": 75, "huang_rhys_factor": 11.9, "classical_barrier_to_nonradiative_capture_eV": 1.91, "emission_peak_if_radiative_eV": 2.62, "emission_width_at_300_K_eV": 0.65}}, "ground_state": {"method": "r²SCAN", "program": "our DFT code", "energy_above_hull_meV_per_atom": 0, "magnetic_order": "none"}, "notes_on_the_results": {"notes": ["Aligned by the mean electrostatic potential, HSE06's valence-band top lies 0.96 eV below r²SCAN's, and its conduction-band bottom 0.40 eV above r²SCAN's, whose gap is 2.96 eV with the supercell's settings. These values leave out spin–orbit coupling, which narrows the ground state's gap by 0.24 eV. Unless it is said below, a deep level stays put while those edges move, so its depth changes by that edge's shift.", "At a charge of +1, it has 4 Lu at 2.21 to 2.46 Å and 3 O at 2.62 to 2.67 Å, where O had 4 Lu at 2.14 to 2.24 Å and 3 O at 2.70 to 2.72 Å. At a charge of 0, with one unpaired electron and 85% of the atoms' spin on one W, it has 4 Lu at 2.22 to 2.43 Å and 3 O at 2.62 to 2.66 Å, where O had 4 Lu at 2.14 to 2.24 Å and 3 O at 2.70 to 2.72 Å.", "At a charge of 0 the defect can capture a hole from the valence-band top, which frees 3.51 eV. The atoms then move, by 1.7 amu^½ Å in mass-weighted distance, and give 0.90 eV to phonons, so the emission peaks at 2.62 eV. Of that relaxation, 0.30 eV is the correction for the cell's size, mostly for the ions' polarisation beyond it. The motion and its forces are only those within the cell. By the forces that set off that motion, the phonons' mean energy is 75 meV, and so the Huang–Rhys factor is 12. That makes the band 0.61 eV wide at half its height in the cold, and 0.65 eV at 300 K. The two states' parabolas cross 1.9 eV up, which is the classical barrier to capture without light. Any error in HSE06's gap passes into these energies. Stiff modes rule the phonons' mean energy, so the Huang–Rhys factor is a lower bound. In our tests in GaN, this method's emission peaks were 0.15 to 0.9 eV too low.", "At a charge of −1 the extra electrons spread widely from each of the search's usual starting structures that settled in PBEsol, whose conduction band lies too low. So four distorted starting structures were relaxed again at a k-point where that band lies 0.07 eV higher. None gave a settled structure with those electrons localised in the gap. A DX centre isn't ruled out.", "F₂ and O₂ are taken as no richer than at 1000 K and 1 bar, and all else is at 0 K. With the Fermi level less than 2.80 eV above the valence-band top its energy is below zero, so it would form until it had pushed the Fermi level back."], "on_the_method": {"known_error": "Twenty donors' levels were 0.15 eV from measured ones on average, but the seven deeper than 0.1 eV were 0.4 off and the worst 1.4; formation energies were 0.5 eV off for Schottky and Frenkel pairs, nearly all in halides, and a like calculation of neutral oxygen vacancies was 0.8 eV off."}}, "run_times": {"this_property": ["Our DFT code, r²SCAN single point (19 atoms, 54 k-points): 7 s on 4 vCPUs (AMD EPYC 9R45).", "Our DFT code, HSE06 single point with band energies (19 atoms, 3×3×3 k-mesh, bands at 4 k-points): 88 s on 16 vCPUs (AMD EPYC).", "Our DFT code, r²SCAN single point with band energies (19 atoms, 100 k-points, bands at 4 k-points): 15 s on 4 vCPUs (AMD EPYC).", "Our DFT code, r²SCAN DFPT Γ-point phonons, permittivity and Born charges with their ground state (19 atoms, 54 k-points, further k-points of its own for the field's response): 4.3 min on 4 vCPUs (Intel Xeon Platinum 8488C).", "pydefect, finite-size charge corrections, 12 runs: 2 to 3 s each on 4 vCPUs, summing to 26 s.", "Its runs, timed or not, include those on the perfect crystal, and any on an element, but not those behind its hull of competing phases."]}}